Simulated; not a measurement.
{"series": "I*, on the clean faces of conductors", "what_changes": "the face", "about": "These values are gathered from the members' own records, and the series may have further members that aren't given here. A pair of members is compared in the methods that have both. The methods disagree on it if two put it in opposite orders, each by more than any stated margin, and it's otherwise too close to tell if one is within that margin. Signs are counted likewise. A percentage is null where the mean size is within the margin. Agreement between methods doesn't show that they're right.", "quantities": [{"quantity": "the energy of I(g) → I*, in eV", "methods_and_checks": ["Plane-wave PAW DFT. rev-vdW-DF2 made the structures and vibrations, from starts that learned potentials proposed, and r²SCAN+rVV10, optB88-vdW and RPBE are single points on those structures. optB88-vdW is close kin to rev-vdW-DF2, so their agreement shows little, and RPBE has no dispersion, so it binds large fragments too weakly. A star marks what is adsorbed. Each fragment is alone in its cell on a clean face, where a film that grows is crowded and rough. Energies are electronic, with no zero-point energy unless they say so. Against 9 binding energies of H, O and small molecules on Ru, Rh and Ir, derived from measurements, the mean absolute error was 0.33 eV (29% of the mean size) in rev-vdW-DF2, 0.49 (43%) in r²SCAN+rVV10, 0.33 (29%) in optB88-vdW and 0.29 (25%) in RPBE. In rev-vdW-DF2, all of them were too strong. RPBE's error is mostly that of NH₃ and two alkanes, which it binds too weakly or not at all. In rev-vdW-DF2, 7 differences between them of over 0.2 eV (0.61 on average) were 25% off, and 100% had the right sign. So rev-vdW-DF2 missed our pass mark (0.2 eV and 25%, with differences under 50% off and 85% right in sign). Trends between faces are barely tested. No measured case had a halogen, a precursor or a large ligand, or was on Mo or a compound."], "members": [{"member": "Al₃Sc(111)", "rev-vdW-DF2": -3.06, "r²SCAN+rVV10": -3.1, "optB88-vdW": -3.06, "RPBE": -2.51}, {"member": "Al₃Ta(110)", "rev-vdW-DF2": -2.9, "r²SCAN+rVV10": -2.91, "optB88-vdW": -2.91, "RPBE": -2.5}, {"member": "Al₃Ti(110)", "rev-vdW-DF2": -2.71, "r²SCAN+rVV10": -2.75, "optB88-vdW": -2.72, "RPBE": -2.3}, {"member": "C49-TiSi₂(021)", "rev-vdW-DF2": -2.81, "r²SCAN+rVV10": -2.89, "optB88-vdW": -2.77, "RPBE": -2.2}, {"member": "C54-TiSi₂(111)", "rev-vdW-DF2": -2.46, "r²SCAN+rVV10": -2.45, "optB88-vdW": -2.44, "RPBE": -1.97}, {"member": "C54-TiSi₂(131)", "rev-vdW-DF2": -3.2, "r²SCAN+rVV10": -3.24, "optB88-vdW": -3.24, "RPBE": -2.7}, {"member": "Co(0001)", "rev-vdW-DF2": -3.25, "r²SCAN+rVV10": -3.42, "optB88-vdW": -3.2, "RPBE": -2.57}, {"member": "CoSi(100)", "rev-vdW-DF2": -2.7, "r²SCAN+rVV10": -2.79, "optB88-vdW": -2.69, "RPBE": -2.19}, {"member": "CoSi₂(110)", "rev-vdW-DF2": -2.63, "r²SCAN+rVV10": -2.8, "optB88-vdW": -2.58, "RPBE": -2.05}, {"member": "CoSi₂(111)", "rev-vdW-DF2": -2.52, "r²SCAN+rVV10": -2.64, "optB88-vdW": -2.46, "RPBE": -1.97}, {"member": "CsCl-type RuSi(110)", "rev-vdW-DF2": -2.73, "r²SCAN+rVV10": -2.78, "optB88-vdW": -2.67, "RPBE": -2.12}, {"member": "Cu(111)", "rev-vdW-DF2": -2.85, "r²SCAN+rVV10": -3.12, "optB88-vdW": -2.82, "RPBE": -2.23}, {"member": "D0₂₃-ZrAl₃(110)", "rev-vdW-DF2": -3.1, "r²SCAN+rVV10": -3.16, "optB88-vdW": -3.1, "RPBE": -2.69}, {"member": "HfN(100)", "rev-vdW-DF2": -3.72, "r²SCAN+rVV10": -4.06, "optB88-vdW": -3.81, "RPBE": -3.36}, {"member": "HfSi(210)", "rev-vdW-DF2": -2.94, "r²SCAN+rVV10": -2.99, "optB88-vdW": -2.98, "RPBE": -2.48}, {"member": "Ir(111)", "rev-vdW-DF2": -3.13, "r²SCAN+rVV10": -3.35, "optB88-vdW": -3.02, "RPBE": -2.37}, {"member": "IrAl(110)", "rev-vdW-DF2": -2.93, "r²SCAN+rVV10": -3.08, "optB88-vdW": -2.84, "RPBE": -2.33}, {"member": "IrSi(011)", "rev-vdW-DF2": -2.56, "r²SCAN+rVV10": -2.67, "optB88-vdW": -2.56, "RPBE": -2.14}, {"member": "MnP-type RhSi(011)", "rev-vdW-DF2": -2.57, "r²SCAN+rVV10": -2.59, "optB88-vdW": -2.54, "RPBE": -1.91}, {"member": "Mo₃Si(110)", "rev-vdW-DF2": -2.56, "r²SCAN+rVV10": -2.55, "optB88-vdW": -2.55, "RPBE": -2.02}, {"member": "Mo₅Si₃(110)", "rev-vdW-DF2": -3.1, "r²SCAN+rVV10": -3.14, "optB88-vdW": -3.08, "RPBE": -2.47}, {"member": "NbSi₂(10-12)", "rev-vdW-DF2": -2.82, "r²SCAN+rVV10": -2.89, "optB88-vdW": -2.77, "RPBE": -2.25}, {"member": "Ni(111)", "rev-vdW-DF2": -3.19, "r²SCAN+rVV10": -3.41, "optB88-vdW": -3.14, "RPBE": -2.49}, {"member": "NiAl(100)", "rev-vdW-DF2": -3.34, "r²SCAN+rVV10": -3.47, "optB88-vdW": -3.34, "RPBE": -2.86}, {"member": "NiAl(110)", "rev-vdW-DF2": -2.74, "r²SCAN+rVV10": -2.9, "optB88-vdW": -2.68, "RPBE": -2.14}, {"member": "NiSi(010)", "rev-vdW-DF2": -2.7, "r²SCAN+rVV10": -2.81, "optB88-vdW": -2.66, "RPBE": -2.11}, {"member": "NiSi(111)", "rev-vdW-DF2": -2.8, "r²SCAN+rVV10": -2.91, "optB88-vdW": -2.8, "RPBE": -2.33}, {"member": "NiSi₂(111)", "rev-vdW-DF2": -2.51, "r²SCAN+rVV10": -2.59, "optB88-vdW": -2.53, "RPBE": -2.07}, {"member": "Ni₂Al₃(10-11)", "rev-vdW-DF2": -3.35, "r²SCAN+rVV10": -3.45, "optB88-vdW": -3.36, "RPBE": -2.94}, {"member": "Pt(111)", "rev-vdW-DF2": -2.99, "r²SCAN+rVV10": -3.25, "optB88-vdW": -2.88, "RPBE": -2.19}, {"member": "PtSi(011)", "rev-vdW-DF2": -2.73, "r²SCAN+rVV10": -2.89, "optB88-vdW": -2.72, "RPBE": -2.31}, {"member": "Rh(111)", "rev-vdW-DF2": -3.4, "r²SCAN+rVV10": -3.62, "optB88-vdW": -3.31, "RPBE": -2.64}, {"member": "RhAl(110)", "rev-vdW-DF2": -3.13, "r²SCAN+rVV10": -3.28, "optB88-vdW": -3.07, "RPBE": -2.54}, {"member": "Ru(0001)", "rev-vdW-DF2": -3.7, "r²SCAN+rVV10": -3.9, "optB88-vdW": -3.61, "RPBE": -2.98}, {"member": "RuAl(100)", "rev-vdW-DF2": -3.11, "r²SCAN+rVV10": -3.1, "optB88-vdW": -3.16, "RPBE": -2.76}, {"member": "ScSi(010)", "rev-vdW-DF2": -3.85, "r²SCAN+rVV10": -3.99, "optB88-vdW": -3.9, "RPBE": -3.44}, {"member": "TaSi₂(10-12)", "note": "It moves an atom of the slab by 1.39 Å, so it doesn't simply lie on the face as that was cut.", "rev-vdW-DF2": -2.78, "r²SCAN+rVV10": -2.81, "optB88-vdW": -2.75, "RPBE": -2.03}, {"member": "TiN(100)", "rev-vdW-DF2": -2.98, "r²SCAN+rVV10": -3.23, "optB88-vdW": -3.05, "RPBE": -2.56}, {"member": "TiSi(210)", "rev-vdW-DF2": -2.72, "r²SCAN+rVV10": -2.7, "optB88-vdW": -2.7, "RPBE": -2.09}, {"member": "Ti₅Si₃(0001)", "note": "It has no spin in r²SCAN+rVV10, which would make the slab a stronger magnet. Its energy includes rev-vdW-DF2's change with spin less the clean slab's, of -0.03 eV. It had the program's warning on its electronic state: unconfirmed state.", "rev-vdW-DF2": -4.08, "r²SCAN+rVV10": -4.19, "optB88-vdW": -4.04, "RPBE": -3.4}, {"member": "W(110)", "rev-vdW-DF2": -3.64, "r²SCAN+rVV10": -3.85, "optB88-vdW": -3.56, "RPBE": -3.01}, {"member": "ZrSi₂(021)", "rev-vdW-DF2": -3.02, "r²SCAN+rVV10": -3.1, "optB88-vdW": -2.98, "RPBE": -2.42}, {"member": "hexagonal MoSi₂(10-11)", "note": "It moves an atom of the slab by 0.85 Å, so it doesn't simply lie on the face as that was cut.", "rev-vdW-DF2": -2.68, "r²SCAN+rVV10": -2.79, "optB88-vdW": -2.66, "RPBE": -2.03}, {"member": "tetragonal MoSi₂(110)", "rev-vdW-DF2": -2.89, "r²SCAN+rVV10": -2.9, "optB88-vdW": -2.9, "RPBE": -2.34}, {"member": "tetragonal MoSi₂(112)", "rev-vdW-DF2": -2.72, "r²SCAN+rVV10": -2.79, "optB88-vdW": -2.73, "RPBE": -2.32}, {"member": "tetragonal WSi₂(112)", "rev-vdW-DF2": -2.75, "r²SCAN+rVV10": -2.84, "optB88-vdW": -2.76, "RPBE": -2.35}, {"member": "β-Mo₂N(001)", "rev-vdW-DF2": -3.82, "r²SCAN+rVV10": -3.97, "optB88-vdW": -3.78, "RPBE": -3.06}, {"member": "γ-TiAl(110)", "rev-vdW-DF2": -2.59, "r²SCAN+rVV10": -2.6, "optB88-vdW": -2.6, "RPBE": -2.19}, {"member": "δ-Ni₂Si(100)", "rev-vdW-DF2": -3.11, "r²SCAN+rVV10": -3.24, "optB88-vdW": -3.06, "RPBE": -2.54}, {"member": "ε-TaN(10-11)", "rev-vdW-DF2": -3.8, "r²SCAN+rVV10": -3.98, "optB88-vdW": -3.82, "RPBE": -3.2}, {"member": "θ-CuAl₂(001)", "rev-vdW-DF2": -2.84, "r²SCAN+rVV10": -2.98, "optB88-vdW": -2.83, "RPBE": -2.38}, {"member": "θ-CuAl₂(101)", "rev-vdW-DF2": -2.86, "r²SCAN+rVV10": -3.02, "optB88-vdW": -2.86, "RPBE": -2.4}], "agreement": {"margin": 0.05, "all methods but RPBE": {"on_each_member's_sign": {"agree": 52, "disagree": 0}, "on_each_pair's_order": {"agree": 1096, "disagree": 34, "too_close_to_tell": 196}}, "all methods": {"on_each_member's_sign": {"agree": 52, "disagree": 0}, "on_each_pair's_order": {"agree": 1006, "disagree": 103, "too_close_to_tell": 217}}, "r²SCAN+rVV10 against rev-vdW-DF2": {"on_each_member's_sign": {"agree": 52, "disagree": 0}, "on_each_pair's_order": {"agree": 1126, "disagree": 15, "too_close_to_tell": 185}, "mean_difference": -0.113, "mean_absolute_difference_as_percent_of_the_mean_size": 3.8, "mean_absolute_difference_in_changes_between_members_as_percent_of_their_mean_size": 21.6}, "optB88-vdW against rev-vdW-DF2": {"on_each_member's_sign": {"agree": 52, "disagree": 0}, "on_each_pair's_order": {"agree": 1156, "disagree": 0, "too_close_to_tell": 170}, "mean_difference": 0.0196, "mean_absolute_difference_as_percent_of_the_mean_size": 1.2, "mean_absolute_difference_in_changes_between_members_as_percent_of_their_mean_size": 11.4}, "RPBE against rev-vdW-DF2": {"on_each_member's_sign": {"agree": 52, "disagree": 0}, "on_each_pair's_order": {"agree": 1060, "disagree": 56, "too_close_to_tell": 210}, "mean_difference": 0.55, "mean_absolute_difference_as_percent_of_the_mean_size": 18.3, "mean_absolute_difference_in_changes_between_members_as_percent_of_their_mean_size": 32.1}}}]}